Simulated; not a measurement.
{"material": "amorphous Ba₀.₅Ta₀.₅O₁.₂₇N₀.₃₂ on 4H-SiC", "family": "amorphous insulators on GaN and silicon carbide", "design": {"channel": "4H-SiC", "host": "Ba", "guest": "Ta", "share": 0.5, "nitrogen": 0.2}, "what": "one periodic stack of amorphous Ba₀.₅Ta₀.₅O₁.₂₇N₀.₃₂ and 4H-SiC(0001), with two interfaces", "formula": "Ba17Ta17C120H24N13O52Si120", "method": "Quenched from the melt with the learned potential PET-MAD, and partly relaxed in r²SCAN with the channel's inner planes held. The barriers use this stack's line-up, HSE06 edges for the channel, and dielectric-dependent PBE0 edges for the vibrating glass. The channel is two mirrored halves, whose backs are capped with hydrogen and face each other across a gap.", "check_against_measurements": {"summary": "Barriers for holes were compared with 18 photoemission values from three groups, mostly of simple oxides on GaN. A change of insulator within one group's values was 0.63 eV off, against 1.03 eV for predicting no change, but among the metal oxides alone it was hardly better than predicting no change. Barriers for electrons failed the same check (1.6 eV off, no better than no change), and oxynitrides, the interface's own dipole and the other properties are unchecked.", "properties": {"barrier for holes": {"bar": "missed, with an error in a change of 0.63 eV, where 0.5 was allowed and predicting no change gives 1.03", "least_change_taken_as_resolved": "0.65 eV"}}, "failed": {"barrier for electrons": "an error in a change of 1.63 eV, against a bar of 0.50 and 1.60 for predicting no change"}}, "known_limit": "Against 12 measured cases on GaN and SiC, ten of this method's conduction edges were within about 0.8 eV, as often high as low. MgO's was about 3 eV too low, and that of an oxide of Al and Ti 1.5 eV too high. So a change in the barrier for electrons between insulators was no better than predicting none.", "caveats": ["By our own rule, a cell is partly crystallised if its cations' strongest Bragg peak is over half a perfect crystal's. Glassy ones have 0.15 to 0.4 of it, and some lie between.", "The hybrid's gaps of these glasses can miss those of real films by about 2 eV either way. Silica's is 9.9 eV against a measured 8.9 (Afanas'ev and Stesmans, 2000), and MgO's barriers on GaN are 2.3 eV for holes and 0.1 for electrons, against a measured 1.2 and 2.8 (Supardan and colleagues, 2019)."], "quench_ps": 13.8, "partly_crystallised": false, "strongest_bragg_peak_of_the_cations": 0.273, "barriers_ev": {"electrons": 1.245, "holes": 0.696}, "r2scan_gap_at_one_k_point_ev": 1.228, "largest_force_left_ev_angstrom": 0.602, "structure_from_learned_potential": {"lattice_angstrom": [[9.228, 5.328, 0.0], [-9.228, 5.328, 0.0], [0.0, 0.0, 50.117]], "sites_fractional": [["Si", 0.0, 0.5014, 0.5471], ["Si", 0.1645, 0.8351, 0.5485], ["Si", 0.9968, 0.9956, 0.5489], ["Si", 0.1648, 0.3322, 0.547], ["Si", 0.3321, 0.6653, 0.5482], ["Si", 0.3325, 0.1658, 0.5398], ["Si", 0.4986, 0.5018, 0.5475], ["Si", 0.6649, 0.8314, 0.5364], ["Si", 0.5034, 0.0037, 0.5481], ["Si", 0.6676, 0.3349, 0.5457], ["Si", 0.8345, 0.6699, 0.5492], ["Si", 0.8324, 0.1693, 0.5478], ["C", 0.167, 0.6681, 0.5351], ["C", 0.3343, 0.9997, 0.5341], ["C", 0.1638, 0.1643, 0.5347], ["C", 0.3315, 0.4999, 0.5344], ["C", 0.4974, 0.8329, 0.534], ["C", 0.5, 0.3348, 0.5343], ["C", 0.6664, 0.6644, 0.5337], ["C", 0.8331, 0.0014, 0.5344], ["C", 0.6666, 0.1679, 0.5339], ["C", 0.8335, 0.5027, 0.5344], ["C", 0.9993, 0.8337, 0.5348], ["C", 0.9998, 0.3333, 0.5344], ["Si", 0.166, 0.6663, 0.4972], ["Si", 0.3334, 0.9994, 0.4962], ["Si", 0.1656, 0.1659, 0.4962], ["Si", 0.3324, 0.5004, 0.4969], ["Si", 0.4981, 0.8331, 0.4958], ["Si", 0.5003, 0.3339, 0.4959], ["Si", 0.6669, 0.6652, 0.4958], ["Si", 0.8346, 0.0015, 0.496], ["Si", 0.667, 0.1671, 0.4966], ["Si", 0.8344, 0.5011, 0.4969], ["Si", 0.9999, 0.8328, 0.4973], ["Si", 0.9999, 0.3341, 0.4968], ["C", 0.1667, 0.5, 0.4841], ["C", 0.3333, 0.8333, 0.4841], ["C", 0.1667, 1.0, 0.4841], ["C", 0.3333, 0.3333, 0.4841], ["C", 0.5, 0.6667, 0.4841], ["C", 0.5, 0.1667, 0.4841], ["C", 0.6667, 0.5, 0.4841], ["C", 0.8333, 0.8333, 0.4841], ["C", 0.6667, 1.0, 0.4841], ["C", 0.8333, 0.3333, 0.4841], ["C", 0.0, 0.6667, 0.4841], ["C", 0.0, 0.1667, 0.4841], ["Si", 0.1667, 0.5, 0.4463], ["Si", 0.3333, 0.8333, 0.4463], ["Si", 0.1667, 1.0, 0.4463], ["Si", 0.3333, 0.3333, 0.4463], ["Si", 0.5, 0.6667, 0.4463], ["Si", 0.5, 0.1667, 0.4463], ["Si", 0.6667, 0.5, 0.4463], ["Si", 0.8333, 0.8333, 0.4463], ["Si", 0.6667, 1.0, 0.4463], ["Si", 0.8333, 0.3333, 0.4463], ["Si", 0.0, 0.6667, 0.4463], ["Si", 0.0, 0.1667, 0.4463], ["C", 0.1667, 0.6667, 0.4337], ["C", 0.3333, 0.0, 0.4337], ["C", 0.1667, 0.1667, 0.4337], ["C", 0.3333, 0.5, 0.4337], ["C", 0.5, 0.8333, 0.4337], ["C", 0.5, 0.3333, 0.4337], ["C", 0.6667, 0.6667, 0.4337], ["C", 0.8333, 0.0, 0.4337], ["C", 0.6667, 0.1667, 0.4337], ["C", 0.8333, 0.5, 0.4337], ["C", 0.0, 0.8333, 0.4337], ["C", 0.0, 0.3333, 0.4337], ["Si", 0.1667, 0.6667, 0.3961], ["Si", 0.3333, 0.0, 0.3961], ["Si", 0.1667, 0.1667, 0.3961], ["Si", 0.3333, 0.5, 0.3961], ["Si", 0.5, 0.8333, 0.3961], ["Si", 0.5, 0.3333, 0.3961], ["Si", 0.6667, 0.6667, 0.3961], ["Si", 0.8333, 0.0, 0.3961], ["Si", 0.6667, 0.1667, 0.3961], ["Si", 0.8333, 0.5, 0.3961], ["Si", 0.0, 0.8333, 0.3961], ["Si", 0.0, 0.3333, 0.3961], ["C", 1.0, 0.5, 0.3836], ["C", 0.1667, 0.8333, 0.3836], ["C", 0.0, 0.0, 0.3836], ["C", 0.1667, 0.3333, 0.3836], ["C", 0.3333, 0.6667, 0.3836], ["C", 0.3333, 0.1667, 0.3836], ["C", 0.5, 0.5, 0.3836], ["C", 0.6667, 0.8333, 0.3836], ["C", 0.5, 1.0, 0.3836], ["C", 0.6667, 0.3333, 0.3836], ["C", 0.8333, 0.6667, 0.3836], ["C", 0.8333, 0.1667, 0.3836], ["Si", 1.0, 0.5, 0.3458], ["Si", 0.1667, 0.8333, 0.3458], ["Si", 0.0, 0.0, 0.3458], ["Si", 0.1667, 0.3333, 0.3458], ["Si", 0.3333, 0.6667, 0.3458], ["Si", 0.3333, 0.1667, 0.3458], ["Si", 0.5, 0.5, 0.3458], ["Si", 0.6667, 0.8333, 0.3458], ["Si", 0.5, 1.0, 0.3458], ["Si", 0.6667, 0.3333, 0.3458], ["Si", 0.8333, 0.6667, 0.3458], ["Si", 0.8333, 0.1667, 0.3458], ["C", 0.1667, 0.6667, 0.3333], ["C", 0.3333, 0.0, 0.3333], ["C", 0.1667, 0.1667, 0.3333], ["C", 0.3333, 0.5, 0.3333], ["C", 0.5, 0.8333, 0.3333], ["C", 0.5, 0.3333, 0.3333], ["C", 0.6667, 0.6667, 0.3333], ["C", 0.8333, 0.0, 0.3333], ["C", 0.6667, 0.1667, 0.3333], ["C", 0.8333, 0.5, 0.3333], ["C", 0.0, 0.8333, 0.3333], ["C", 0.0, 0.3333, 0.3333], ["H", 0.1667, 0.6667, 0.3119], ["H", 0.3333, 0.0, 0.3119], ["H", 0.1667, 0.1667, 0.3119], ["H", 0.3333, 0.5, 0.3119], ["H", 0.5, 0.8333, 0.3119], ["H", 0.5, 0.3333, 0.3119], ["H", 0.6667, 0.6667, 0.3119], ["H", 0.8333, 0.0, 0.3119], ["H", 0.6667, 0.1667, 0.3119], ["H", 0.8333, 0.5, 0.3119], ["H", 0.0, 0.8333, 0.3119], ["H", 0.0, 0.3333, 0.3119], ["Si", 0.9984, 0.5205, 0.0021], ["Si", 0.1451, 0.8108, 0.0033], ["Si", 0.9966, 0.9946, 0.9981], ["Si", 0.1694, 0.3377, 0.997], ["Si", 0.337, 0.667, 0.9999], ["Si", 0.3298, 0.1689, 0.9973], ["Si", 0.5087, 0.5025, 0.9972], ["Si", 0.6651, 0.8374, 0.9985], ["Si", 0.4932, 0.9941, 0.9991], ["Si", 0.6607, 0.3268, 0.0001], ["Si", 0.8556, 0.6675, 0.002], ["Si", 0.8356, 0.1705, 0.9996], ["C", 0.1734, 0.6648, 0.015], ["C", 0.3231, 0.9929, 0.01], ["C", 0.1627, 0.1669, 0.0107], ["C", 0.3389, 0.501, 0.0111], ["C", 0.4996, 0.833, 0.0127], ["C", 0.4975, 0.3314, 0.0117], ["C", 0.6772, 0.6714, 0.0099], ["C", 0.8338, 0.0025, 0.0113], ["C", 0.6626, 0.1614, 0.0121], ["C", 0.8238, 0.4915, 0.0146], ["C", 0.9998, 0.8382, 0.0157], ["C", 0.0017, 0.3429, 0.0103], ["Si", 0.1685, 0.6662, 0.0517], ["Si", 0.3312, 0.9989, 0.0494], ["Si", 0.1661, 0.1669, 0.049], ["Si", 0.3345, 0.4997, 0.0493], ["Si", 0.5002, 0.8334, 0.0502], ["Si", 0.499, 0.3331, 0.0496], ["Si", 0.6689, 0.6677, 0.0493], ["Si", 0.8334, 0.0003, 0.0496], ["Si", 0.6658, 0.1653, 0.05], ["Si", 0.8309, 0.4979, 0.0514], ["Si", 0.9999, 0.835, 0.0519], ["Si", 0.0007, 0.3354, 0.0495], ["C", 0.1667, 0.5, 0.0627], ["C", 0.3333, 0.8333, 0.0627], ["C", 0.1667, 1.0, 0.0627], ["C", 0.3333, 0.3333, 0.0627], ["C", 0.5, 0.6667, 0.0627], ["C", 0.5, 0.1667, 0.0627], ["C", 0.6667, 0.5, 0.0627], ["C", 0.8333, 0.8333, 0.0627], ["C", 0.6667, 1.0, 0.0627], ["C", 0.8333, 0.3333, 0.0627], ["C", 0.0, 0.6667, 0.0627], ["C", 0.0, 0.1667, 0.0627], ["Si", 0.1667, 0.5, 0.1005], ["Si", 0.3333, 0.8333, 0.1005], ["Si", 0.1667, 1.0, 0.1005], ["Si", 0.3333, 0.3333, 0.1005], ["Si", 0.5, 0.6667, 0.1005], ["Si", 0.5, 0.1667, 0.1005], ["Si", 0.6667, 0.5, 0.1005], ["Si", 0.8333, 0.8333, 0.1005], ["Si", 0.6667, 1.0, 0.1005], ["Si", 0.8333, 0.3333, 0.1005], ["Si", 0.0, 0.6667, 0.1005], ["Si", 0.0, 0.1667, 0.1005], ["C", 0.1667, 0.6667, 0.1131], ["C", 0.3333, 0.0, 0.1131], ["C", 0.1667, 0.1667, 0.1131], ["C", 0.3333, 0.5, 0.1131], ["C", 0.5, 0.8333, 0.1131], ["C", 0.5, 0.3333, 0.1131], ["C", 0.6667, 0.6667, 0.1131], ["C", 0.8333, 0.0, 0.1131], ["C", 0.6667, 0.1667, 0.1131], ["C", 0.8333, 0.5, 0.1131], ["C", 0.0, 0.8333, 0.1131], ["C", 0.0, 0.3333, 0.1131], ["Si", 0.1667, 0.6667, 0.1507], ["Si", 0.3333, 0.0, 0.1507], ["Si", 0.1667, 0.1667, 0.1507], ["Si", 0.3333, 0.5, 0.1507], ["Si", 0.5, 0.8333, 0.1507], ["Si", 0.5, 0.3333, 0.1507], ["Si", 0.6667, 0.6667, 0.1507], ["Si", 0.8333, 0.0, 0.1507], ["Si", 0.6667, 0.1667, 0.1507], ["Si", 0.8333, 0.5, 0.1507], ["Si", 0.0, 0.8333, 0.1507], ["Si", 0.0, 0.3333, 0.1507], ["C", 1.0, 0.5, 0.1632], ["C", 0.1667, 0.8333, 0.1632], ["C", 0.0, 0.0, 0.1632], ["C", 0.1667, 0.3333, 0.1632], ["C", 0.3333, 0.6667, 0.1632], ["C", 0.3333, 0.1667, 0.1632], ["C", 0.5, 0.5, 0.1632], ["C", 0.6667, 0.8333, 0.1632], ["C", 0.5, 1.0, 0.1632], ["C", 0.6667, 0.3333, 0.1632], ["C", 0.8333, 0.6667, 0.1632], ["C", 0.8333, 0.1667, 0.1632], ["Si", 1.0, 0.5, 0.201], ["Si", 0.1667, 0.8333, 0.201], ["Si", 0.0, 0.0, 0.201], ["Si", 0.1667, 0.3333, 0.201], ["Si", 0.3333, 0.6667, 0.201], ["Si", 0.3333, 0.1667, 0.201], ["Si", 0.5, 0.5, 0.201], ["Si", 0.6667, 0.8333, 0.201], ["Si", 0.5, 1.0, 0.201], ["Si", 0.6667, 0.3333, 0.201], ["Si", 0.8333, 0.6667, 0.201], ["Si", 0.8333, 0.1667, 0.201], ["C", 0.1667, 0.6667, 0.2135], ["C", 0.3333, 0.0, 0.2135], ["C", 0.1667, 0.1667, 0.2135], ["C", 0.3333, 0.5, 0.2135], ["C", 0.5, 0.8333, 0.2135], ["C", 0.5, 0.3333, 0.2135], ["C", 0.6667, 0.6667, 0.2135], ["C", 0.8333, 0.0, 0.2135], ["C", 0.6667, 0.1667, 0.2135], ["C", 0.8333, 0.5, 0.2135], ["C", 0.0, 0.8333, 0.2135], ["C", 0.0, 0.3333, 0.2135], ["H", 0.1667, 0.6667, 0.2349], ["H", 0.3333, 0.0, 0.2349], ["H", 0.1667, 0.1667, 0.2349], ["H", 0.3333, 0.5, 0.2349], ["H", 0.5, 0.8333, 0.2349], ["H", 0.5, 0.3333, 0.2349], ["H", 0.6667, 0.6667, 0.2349], ["H", 0.8333, 0.0, 0.2349], ["H", 0.6667, 0.1667, 0.2349], ["H", 0.8333, 0.5, 0.2349], ["H", 0.0, 0.8333, 0.2349], ["H", 0.0, 0.3333, 0.2349], ["Ba", 0.644, 0.1367, 0.8771], ["Ba", 0.5467, 0.6683, 0.7181], ["O", 0.9582, 0.706, 0.6515], ["O", 0.731, 0.8443, 0.7567], ["O", 0.1465, 0.3713, 0.8982], ["O", 0.4286, 0.4176, 0.7559], ["O", 0.8223, 0.6762, 0.5806], ["Ba", 0.5744, 0.3167, 0.7812], ["O", 0.6426, 0.839, 0.9661], ["O", 0.3271, 0.1978, 0.8114], ["O", 0.6005, 0.9979, 0.9223], ["O", 0.4889, 0.9909, 0.9661], ["O", 0.8719, 0.4727, 0.7711], ["N", 0.3337, 0.8698, 0.6363], ["N", 0.3585, 0.463, 0.6327], ["N", 0.5006, 0.5024, 0.5808], ["O", 0.1688, 0.9306, 0.825], ["O", 0.6811, 0.5558, 0.6788], ["Ta", 0.8723, 0.6979, 0.683], ["Ba", 0.2211, 0.8987, 0.7283], ["N", 0.2996, 0.7688, 0.9164], ["Ba", 0.1654, 0.4188, 0.671], ["Ba", 0.1328, 0.6826, 0.7989], ["O", 0.439, 0.7798, 0.8058], ["O", 0.2802, 0.4634, 0.7192], ["Ba", 0.5366, 0.2654, 0.6826], ["O", 0.333, 0.6818, 0.9672], ["Ta", 0.0804, 0.4043, 0.8666], ["N", 0.8267, 0.1719, 0.5816], ["O", 0.3726, 0.6944, 0.6789], ["N", 0.5297, 0.105, 0.8247], ["O", 0.2168, 0.6747, 0.7447], ["O", 0.6844, 0.6038, 0.795], ["Ta", 0.3576, 0.0926, 0.84], ["Ta", 0.2683, 0.2733, 0.7374], ["O", 0.6338, 0.957, 0.644], ["O", 0.8827, 0.8766, 0.6912], ["O", 0.8983, 0.2665, 0.855], ["O", 0.3325, 0.1749, 0.9651], ["Ba", 0.803, 0.1007, 0.733], ["Ba", 0.0774, 0.9372, 0.6224], ["O", 0.1688, 0.3276, 0.5794], ["N", 0.3392, 0.669, 0.583], ["Ba", 0.7614, 0.7191, 0.9408], ["O", 0.2425, 0.1149, 0.7589], ["Ba", 0.4034, 0.5218, 0.8052], ["Ta", 0.2023, 0.7768, 0.8859], ["Ta", 0.7919, 0.9581, 0.6657], ["O", 0.7799, 0.3425, 0.6318], ["Ta", 0.3352, 0.842, 0.5989], ["Ta", 0.6906, 0.177, 0.9454], ["Ba", 0.6763, 0.5429, 0.6223], ["O", 0.6732, 0.3194, 0.727], ["Ta", 0.4536, 0.879, 0.6662], ["N", 0.9716, 0.4046, 0.7217], ["Ba", 0.0562, 0.4668, 0.9387], ["N", 0.0007, 0.6663, 0.9776], ["O", 0.653, 0.9268, 0.6935], ["O", 0.6671, 0.0833, 0.776], ["O", 0.0796, 0.2399, 0.7433], ["O", 0.9837, 0.9988, 0.5802], ["Ta", 0.8233, 0.3304, 0.5973], ["O", 0.1886, 0.4153, 0.838], ["Ta", 0.3338, 0.4866, 0.5979], ["N", 0.0139, 0.8313, 0.7747], ["O", 0.3369, 0.9202, 0.8636], ["O", 0.8422, 0.1815, 0.9664], ["Ba", 0.3538, 0.3634, 0.9296], ["O", 0.4237, 0.9949, 0.6901], ["O", 0.9433, 0.1387, 0.6611], ["O", 0.5245, 0.6924, 0.9202], ["O", 0.4177, 0.2095, 0.8691], ["O", 0.9857, 0.4908, 0.58], ["O", 0.971, 0.6508, 0.7084], ["O", 0.6719, 0.3388, 0.5786], ["O", 0.8014, 0.838, 0.6387], ["O", 0.3419, 0.9525, 0.7781], ["O", 0.1726, 0.3485, 0.9649], ["Ba", 0.7053, 0.9023, 0.5984], ["Ta", 0.1445, 0.477, 0.7426], ["N", 0.7833, 0.2977, 0.9181], ["O", 0.1467, 0.4539, 0.7801], ["N", 0.5012, 0.9897, 0.5811], ["Ta", 0.1399, 0.0159, 0.7928], ["Ba", 0.9264, 0.244, 0.8035], ["Ba", 0.197, 0.93, 0.945], ["O", 0.0105, 0.0718, 0.7998], ["O", 0.3044, 0.2177, 0.7046], ["O", 0.0736, 0.8252, 0.8993], ["N", 0.18, 0.8495, 0.5818], ["Ta", 0.8514, 0.4794, 0.7346], ["O", 0.0961, 0.5921, 0.8675], ["O", 0.5299, 0.5128, 0.9653], ["O", 0.6688, 0.3195, 0.9675], ["Ta", 0.5003, 0.9701, 0.7963], ["Ta", 0.8048, 0.7318, 0.7692], ["Ta", 0.4734, 0.8073, 0.9386], ["O", 0.9816, 0.9498, 0.9668], ["O", 0.7592, 0.6137, 0.7384]]}, "structure_after_r2scan": {"lattice_angstrom": [[9.228, 5.328, 0.0], [-9.228, 5.328, 0.0], [0.0, 0.0, 50.117]], "sites_fractional": [["Si", 0.0006, 0.501, 0.5472], ["Si", 0.1656, 0.8336, 0.5483], ["Si", 0.9975, 0.9949, 0.5493], ["Si", 0.1637, 0.3311, 0.5471], ["Si", 0.3326, 0.6651, 0.5473], ["Si", 0.3326, 0.1655, 0.5404], ["Si", 0.4986, 0.4996, 0.548], ["Si", 0.665, 0.8311, 0.5378], ["Si", 0.504, 0.0038, 0.5483], ["Si", 0.6679, 0.3343, 0.5464], ["Si", 0.8353, 0.6696, 0.5498], ["Si", 0.8329, 0.1694, 0.5477], ["C", 0.1669, 0.6671, 0.5348], ["C", 0.3346, 0.9998, 0.5343], ["C", 0.1639, 0.1641, 0.5348], ["C", 0.3319, 0.4984, 0.5343], ["C", 0.4984, 0.8336, 0.5338], ["C", 0.5007, 0.334, 0.5344], ["C", 0.6666, 0.6643, 0.5343], ["C", 0.8334, 0.0009, 0.5346], ["C", 0.6669, 0.1679, 0.5341], ["C", 0.8336, 0.5022, 0.5348], ["C", 0.9999, 0.8331, 0.535], ["C", 0.0001, 0.3332, 0.5343], ["Si", 0.1657, 0.6658, 0.4972], ["Si", 0.3336, 0.9998, 0.4963], ["Si", 0.1657, 0.1656, 0.4964], ["Si", 0.3324, 0.4998, 0.4969], ["Si", 0.4989, 0.8334, 0.4959], ["Si", 0.5004, 0.3336, 0.4961], ["Si", 0.6668, 0.6654, 0.4961], ["Si", 0.8341, 0.0008, 0.4962], ["Si", 0.6669, 0.1671, 0.4968], ["Si", 0.8344, 0.501, 0.4972], ["Si", 0.9999, 0.8326, 0.4975], ["Si", 0.9999, 0.3341, 0.4969], ["C", 0.1667, 0.5, 0.4841], ["C", 0.3333, 0.8333, 0.4841], ["C", 0.1667, 1.0, 0.4841], ["C", 0.3333, 0.3333, 0.4841], ["C", 0.5, 0.6667, 0.4841], ["C", 0.5, 0.1667, 0.4841], ["C", 0.6667, 0.5, 0.4841], ["C", 0.8333, 0.8333, 0.4841], ["C", 0.6667, 1.0, 0.4841], ["C", 0.8333, 0.3333, 0.4841], ["C", 0.0, 0.6667, 0.4841], ["C", 0.0, 0.1667, 0.4841], ["Si", 0.1667, 0.5, 0.4463], ["Si", 0.3333, 0.8333, 0.4463], ["Si", 0.1667, 1.0, 0.4463], ["Si", 0.3333, 0.3333, 0.4463], ["Si", 0.5, 0.6667, 0.4463], ["Si", 0.5, 0.1667, 0.4463], ["Si", 0.6667, 0.5, 0.4463], ["Si", 0.8333, 0.8333, 0.4463], ["Si", 0.6667, 1.0, 0.4463], ["Si", 0.8333, 0.3333, 0.4463], ["Si", 0.0, 0.6667, 0.4463], ["Si", 0.0, 0.1667, 0.4463], ["C", 0.1667, 0.6667, 0.4337], ["C", 0.3333, 0.0, 0.4337], ["C", 0.1667, 0.1667, 0.4337], ["C", 0.3333, 0.5, 0.4337], ["C", 0.5, 0.8333, 0.4337], ["C", 0.5, 0.3333, 0.4337], ["C", 0.6667, 0.6667, 0.4337], ["C", 0.8333, 0.0, 0.4337], ["C", 0.6667, 0.1667, 0.4337], ["C", 0.8333, 0.5, 0.4337], ["C", 0.0, 0.8333, 0.4337], ["C", 0.0, 0.3333, 0.4337], ["Si", 0.1667, 0.6667, 0.3961], ["Si", 0.3333, 0.0, 0.3961], ["Si", 0.1667, 0.1667, 0.3961], ["Si", 0.3333, 0.5, 0.3961], ["Si", 0.5, 0.8333, 0.3961], ["Si", 0.5, 0.3333, 0.3961], ["Si", 0.6667, 0.6667, 0.3961], ["Si", 0.8333, 0.0, 0.3961], ["Si", 0.6667, 0.1667, 0.3961], ["Si", 0.8333, 0.5, 0.3961], ["Si", 0.0, 0.8333, 0.3961], ["Si", 0.0, 0.3333, 0.3961], ["C", 1.0, 0.5, 0.3836], ["C", 0.1667, 0.8333, 0.3836], ["C", 0.0, 0.0, 0.3836], ["C", 0.1667, 0.3333, 0.3836], ["C", 0.3333, 0.6667, 0.3836], ["C", 0.3333, 0.1667, 0.3836], ["C", 0.5, 0.5, 0.3836], ["C", 0.6667, 0.8333, 0.3836], ["C", 0.5, 1.0, 0.3836], ["C", 0.6667, 0.3333, 0.3836], ["C", 0.8333, 0.6667, 0.3836], ["C", 0.8333, 0.1667, 0.3836], ["Si", 1.0, 0.5, 0.3458], ["Si", 0.1667, 0.8333, 0.3458], ["Si", 0.0, 0.0, 0.3458], ["Si", 0.1667, 0.3333, 0.3458], ["Si", 0.3333, 0.6667, 0.3458], ["Si", 0.3333, 0.1667, 0.3458], ["Si", 0.5, 0.5, 0.3458], ["Si", 0.6667, 0.8333, 0.3458], ["Si", 0.5, 1.0, 0.3458], ["Si", 0.6667, 0.3333, 0.3458], ["Si", 0.8333, 0.6667, 0.3458], ["Si", 0.8333, 0.1667, 0.3458], ["C", 0.1667, 0.6667, 0.3333], ["C", 0.3333, 0.0, 0.3333], ["C", 0.1667, 0.1667, 0.3333], ["C", 0.3333, 0.5, 0.3333], ["C", 0.5, 0.8333, 0.3333], ["C", 0.5, 0.3333, 0.3333], ["C", 0.6667, 0.6667, 0.3333], ["C", 0.8333, 0.0, 0.3333], ["C", 0.6667, 0.1667, 0.3333], ["C", 0.8333, 0.5, 0.3333], ["C", 0.0, 0.8333, 0.3333], ["C", 0.0, 0.3333, 0.3333], ["H", 0.1667, 0.6667, 0.3119], ["H", 0.3333, 0.0, 0.3119], ["H", 0.1667, 0.1667, 0.3119], ["H", 0.3333, 0.5, 0.3119], ["H", 0.5, 0.8333, 0.3119], ["H", 0.5, 0.3333, 0.3119], ["H", 0.6667, 0.6667, 0.3119], ["H", 0.8333, 0.0, 0.3119], ["H", 0.6667, 0.1667, 0.3119], ["H", 0.8333, 0.5, 0.3119], ["H", 0.0, 0.8333, 0.3119], ["H", 0.0, 0.3333, 0.3119], ["Si", 0.9983, 0.5202, 0.0026], ["Si", 0.1455, 0.811, 0.0035], ["Si", 0.996, 0.9938, 0.9987], ["Si", 0.1696, 0.3375, 0.9975], ["Si", 0.3372, 0.6676, 0.0004], ["Si", 0.3302, 0.1688, 0.9978], ["Si", 0.5088, 0.5029, 0.9981], ["Si", 0.6646, 0.8375, 0.9992], ["Si", 0.4936, 0.995, 0.9994], ["Si", 0.6604, 0.3268, 0.0005], ["Si", 0.8551, 0.6675, 0.0026], ["Si", 0.8356, 0.1699, 0.0], ["C", 0.1738, 0.6646, 0.0152], ["C", 0.324, 0.9938, 0.0102], ["C", 0.1628, 0.1666, 0.0108], ["C", 0.3387, 0.5012, 0.0114], ["C", 0.4994, 0.8337, 0.013], ["C", 0.4977, 0.3316, 0.0121], ["C", 0.6767, 0.672, 0.0104], ["C", 0.8337, 0.0023, 0.0116], ["C", 0.6634, 0.1619, 0.0123], ["C", 0.8232, 0.4909, 0.0147], ["C", 0.0002, 0.8384, 0.016], ["C", 0.0018, 0.3421, 0.0105], ["Si", 0.1687, 0.6662, 0.0517], ["Si", 0.3307, 0.9984, 0.0494], ["Si", 0.1659, 0.1668, 0.049], ["Si", 0.3345, 0.4997, 0.0493], ["Si", 0.5001, 0.8335, 0.0502], ["Si", 0.499, 0.333, 0.0496], ["Si", 0.6694, 0.6679, 0.0494], ["Si", 0.8334, 0.0003, 0.0496], ["Si", 0.6658, 0.1651, 0.05], ["Si", 0.8306, 0.4976, 0.0514], ["Si", 0.0, 0.8351, 0.0519], ["Si", 0.0007, 0.3357, 0.0495], ["C", 0.1667, 0.5, 0.0627], ["C", 0.3333, 0.8333, 0.0627], ["C", 0.1667, 1.0, 0.0627], ["C", 0.3333, 0.3333, 0.0627], ["C", 0.5, 0.6667, 0.0627], ["C", 0.5, 0.1667, 0.0627], ["C", 0.6667, 0.5, 0.0627], ["C", 0.8333, 0.8333, 0.0627], ["C", 0.6667, 1.0, 0.0627], ["C", 0.8333, 0.3333, 0.0627], ["C", 0.0, 0.6667, 0.0627], ["C", 0.0, 0.1667, 0.0627], ["Si", 0.1667, 0.5, 0.1005], ["Si", 0.3333, 0.8333, 0.1005], ["Si", 0.1667, 1.0, 0.1005], ["Si", 0.3333, 0.3333, 0.1005], ["Si", 0.5, 0.6667, 0.1005], ["Si", 0.5, 0.1667, 0.1005], ["Si", 0.6667, 0.5, 0.1005], ["Si", 0.8333, 0.8333, 0.1005], ["Si", 0.6667, 1.0, 0.1005], ["Si", 0.8333, 0.3333, 0.1005], ["Si", 0.0, 0.6667, 0.1005], ["Si", 0.0, 0.1667, 0.1005], ["C", 0.1667, 0.6667, 0.1131], ["C", 0.3333, 0.0, 0.1131], ["C", 0.1667, 0.1667, 0.1131], ["C", 0.3333, 0.5, 0.1131], ["C", 0.5, 0.8333, 0.1131], ["C", 0.5, 0.3333, 0.1131], ["C", 0.6667, 0.6667, 0.1131], ["C", 0.8333, 0.0, 0.1131], ["C", 0.6667, 0.1667, 0.1131], ["C", 0.8333, 0.5, 0.1131], ["C", 0.0, 0.8333, 0.1131], ["C", 0.0, 0.3333, 0.1131], ["Si", 0.1667, 0.6667, 0.1507], ["Si", 0.3333, 0.0, 0.1507], ["Si", 0.1667, 0.1667, 0.1507], ["Si", 0.3333, 0.5, 0.1507], ["Si", 0.5, 0.8333, 0.1507], ["Si", 0.5, 0.3333, 0.1507], ["Si", 0.6667, 0.6667, 0.1507], ["Si", 0.8333, 0.0, 0.1507], ["Si", 0.6667, 0.1667, 0.1507], ["Si", 0.8333, 0.5, 0.1507], ["Si", 0.0, 0.8333, 0.1507], ["Si", 0.0, 0.3333, 0.1507], ["C", 1.0, 0.5, 0.1632], ["C", 0.1667, 0.8333, 0.1632], ["C", 0.0, 0.0, 0.1632], ["C", 0.1667, 0.3333, 0.1632], ["C", 0.3333, 0.6667, 0.1632], ["C", 0.3333, 0.1667, 0.1632], ["C", 0.5, 0.5, 0.1632], ["C", 0.6667, 0.8333, 0.1632], ["C", 0.5, 1.0, 0.1632], ["C", 0.6667, 0.3333, 0.1632], ["C", 0.8333, 0.6667, 0.1632], ["C", 0.8333, 0.1667, 0.1632], ["Si", 1.0, 0.5, 0.201], ["Si", 0.1667, 0.8333, 0.201], ["Si", 0.0, 0.0, 0.201], ["Si", 0.1667, 0.3333, 0.201], ["Si", 0.3333, 0.6667, 0.201], ["Si", 0.3333, 0.1667, 0.201], ["Si", 0.5, 0.5, 0.201], ["Si", 0.6667, 0.8333, 0.201], ["Si", 0.5, 1.0, 0.201], ["Si", 0.6667, 0.3333, 0.201], ["Si", 0.8333, 0.6667, 0.201], ["Si", 0.8333, 0.1667, 0.201], ["C", 0.1667, 0.6667, 0.2135], ["C", 0.3333, 0.0, 0.2135], ["C", 0.1667, 0.1667, 0.2135], ["C", 0.3333, 0.5, 0.2135], ["C", 0.5, 0.8333, 0.2135], ["C", 0.5, 0.3333, 0.2135], ["C", 0.6667, 0.6667, 0.2135], ["C", 0.8333, 0.0, 0.2135], ["C", 0.6667, 0.1667, 0.2135], ["C", 0.8333, 0.5, 0.2135], ["C", 0.0, 0.8333, 0.2135], ["C", 0.0, 0.3333, 0.2135], ["H", 0.1667, 0.6667, 0.2349], ["H", 0.3333, 0.0, 0.2349], ["H", 0.1667, 0.1667, 0.2349], ["H", 0.3333, 0.5, 0.2349], ["H", 0.5, 0.8333, 0.2349], ["H", 0.5, 0.3333, 0.2349], ["H", 0.6667, 0.6667, 0.2349], ["H", 0.8333, 0.0, 0.2349], ["H", 0.6667, 0.1667, 0.2349], ["H", 0.8333, 0.5, 0.2349], ["H", 0.0, 0.8333, 0.2349], ["H", 0.0, 0.3333, 0.2349], ["Ba", 0.6926, 0.1437, 0.8768], ["Ba", 0.5666, 0.6277, 0.7146], ["O", 0.9405, 0.6567, 0.6481], ["O", 0.7551, 0.7642, 0.7537], ["O", 0.1689, 0.3916, 0.8988], ["O", 0.4887, 0.4069, 0.753], ["O", 0.8264, 0.6757, 0.5814], ["Ba", 0.626, 0.2918, 0.7772], ["O", 0.643, 0.8406, 0.9668], ["O", 0.3847, 0.1976, 0.8084], ["O", 0.6094, 0.0009, 0.9229], ["O", 0.4902, 0.9923, 0.9664], ["O", 0.9052, 0.5072, 0.7677], ["N", 0.3317, 0.8471, 0.6366], ["N", 0.355, 0.4793, 0.6321], ["N", 0.5, 0.4951, 0.5813], ["O", 0.2319, 0.9286, 0.8217], ["O", 0.6872, 0.5272, 0.6791], ["Ta", 0.8844, 0.6446, 0.6827], ["Ba", 0.2555, 0.8744, 0.7278], ["N", 0.3033, 0.7768, 0.9176], ["Ba", 0.1559, 0.4231, 0.6703], ["Ba", 0.1849, 0.6768, 0.7983], ["O", 0.4941, 0.761, 0.8096], ["O", 0.2959, 0.4168, 0.7175], ["Ba", 0.6121, 0.2425, 0.6807], ["O", 0.334, 0.6837, 0.9676], ["Ta", 0.1248, 0.4321, 0.8656], ["N", 0.8279, 0.1733, 0.5816], ["O", 0.383, 0.6763, 0.6815], ["N", 0.583, 0.0883, 0.8202], ["O", 0.167, 0.5994, 0.7387], ["O", 0.7346, 0.5717, 0.7937], ["Ta", 0.424, 0.0951, 0.8363], ["Ta", 0.3307, 0.2568, 0.7358], ["O", 0.6475, 0.9445, 0.6488], ["O", 0.9201, 0.841, 0.6861], ["O", 0.9447, 0.2922, 0.8537], ["O", 0.3327, 0.1738, 0.9656], ["Ba", 0.8812, 0.0264, 0.7368], ["Ba", 0.0607, 0.896, 0.6218], ["O", 0.1639, 0.3263, 0.5796], ["N", 0.3423, 0.6697, 0.5818], ["Ba", 0.7581, 0.7205, 0.9415], ["O", 0.3104, 0.0988, 0.7586], ["Ba", 0.4613, 0.5028, 0.8064], ["Ta", 0.2349, 0.8007, 0.8844], ["Ta", 0.8131, 0.9331, 0.6681], ["O", 0.788, 0.321, 0.6329], ["Ta", 0.3386, 0.8369, 0.5985], ["Ta", 0.6937, 0.1796, 0.9458], ["Ba", 0.6666, 0.534, 0.623], ["O", 0.7213, 0.329, 0.7266], ["Ta", 0.457, 0.8524, 0.6649], ["N", 0.9726, 0.3152, 0.7353], ["Ba", 0.0632, 0.4713, 0.9385], ["N", 0.0009, 0.6666, 0.9789], ["O", 0.6949, 0.8932, 0.6981], ["O", 0.7394, 0.0383, 0.7773], ["O", 0.1465, 0.2131, 0.7506], ["O", 0.9847, 0.9966, 0.5807], ["Ta", 0.827, 0.3307, 0.5975], ["O", 0.2444, 0.4384, 0.8394], ["Ta", 0.3327, 0.488, 0.5967], ["N", 0.0573, 0.8315, 0.7749], ["O", 0.3911, 0.9431, 0.8651], ["O", 0.8433, 0.1814, 0.9668], ["Ba", 0.3606, 0.3683, 0.9313], ["O", 0.4487, 0.9733, 0.6899], ["O", 0.9601, 0.1191, 0.6674], ["O", 0.5236, 0.6927, 0.9213], ["O", 0.5058, 0.2331, 0.8619], ["O", 0.9899, 0.4914, 0.5802], ["O", 0.9711, 0.5224, 0.6928], ["O", 0.672, 0.3364, 0.5795], ["O", 0.7999, 0.8211, 0.6371], ["O", 0.4114, 0.9052, 0.7714], ["O", 0.1739, 0.3498, 0.9654], ["Ba", 0.7127, 0.9078, 0.5997], ["Ta", 0.169, 0.4222, 0.745], ["N", 0.792, 0.3031, 0.9191], ["O", 0.2034, 0.4513, 0.7818], ["N", 0.5038, 0.99, 0.5816], ["Ta", 0.1882, 0.0162, 0.792], ["Ba", 0.9728, 0.2355, 0.8042], ["Ba", 0.193, 0.9331, 0.9444], ["O", 0.0653, 0.0712, 0.8043], ["O", 0.3683, 0.1925, 0.7046], ["O", 0.1155, 0.866, 0.8953], ["N", 0.1828, 0.842, 0.5817], ["Ta", 0.9158, 0.4603, 0.7307], ["O", 0.1328, 0.6168, 0.8655], ["O", 0.5335, 0.5145, 0.9663], ["O", 0.6671, 0.3182, 0.9679], ["Ta", 0.5606, 0.9406, 0.7944], ["Ta", 0.8605, 0.6809, 0.7663], ["Ta", 0.4754, 0.8115, 0.9392], ["O", 0.979, 0.9459, 0.9676], ["O", 0.8936, 0.6472, 0.7265]]}, "definitions": "The barrier for holes is the channel's valence edge less the insulator's, and that for electrons is the insulator's conduction edge less the channel's. By our own rule, the glass's valence edge passes over one filled level for every 20 anions, which in oxides usually puts it 0.2 to 0.7 eV under the highest, and with nitrogen can put it further. Its conduction edge passes over up to as many empty levels that are spread over fewer than ten atoms.", "run_times": ["r²SCAN and HSE06 on the channel's crystal (8 atoms): 8 s on 16 vCPUs (Intel Xeon).", "melt, quench and vibrations of the glass with PET-MAD, 6 runs (93 atoms): 773 to 3,819 s each on 4 vCPUs (AMD EPYC, Intel Xeon).", "r²SCAN relaxation of the glass in the DFT code, 6 runs (93 atoms): 289 to 1,192 s each on 16 vCPUs (Intel Xeon).", "levels of the glass in the DFT code, once with HSE06 and twice with dielectric-dependent PBE0, 6 runs (93 atoms): 392 to 737 s each on 16 vCPUs (Intel Xeon).", "melt and quench of the insulator on the channel with PET-MAD, 10 runs (267 atoms): 1,171 to 1,638 s each on 16 vCPUs (AMD EPYC).", "r²SCAN relaxation of the stack in the DFT code, 10 runs (363 atoms): 217 to 881 s each on 16 vCPUs (Intel Xeon)."]}